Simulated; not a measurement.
{"formula": "NaLaTiO4", "space_group": "P4/nmm", "property": "band gap under pressure", "method": {"name": "r²SCAN, from cells of slightly less and more volume with the shape and atoms relaxed, at 0 K", "program": "dft", "known_error": "In our tests of r²SCAN on nine mostly stiff crystals without moments, the gap's dE/d ln V was on average 1.0 eV from the measured one and its dE/dP 7 meV per GPa, though a soft crystal's error per GPa can be many times that."}, "notes": ["The remaining notes are on the crystal's structure and ground state.", "In a wide-gap oxide of Ti, V, Nb, Ta, Mo or W, the gap in r²SCAN is typically 0 to 15% below the measured edge of absorption, by our tests."], "structure": {"origin_choice": 2, "cell": {"a": 3.756, "c": 13.123}, "sites": [["Na", "2c", 0.25, 0.25, 0.0832], ["La", "2c", 0.25, 0.25, 0.3898], ["Ti", "2c", 0.25, 0.25, 0.777], ["O", "2c", 0.25, 0.25, 0.5709], ["O", "2c", 0.25, 0.25, 0.9094], ["O", "4f", 0.75, 0.25, 0.2593]], "relaxed_in": "r²SCAN", "starting_structure": "a calculated one from the Materials Project"}, "values": {"gap_slope_with_pressure_meV_per_GPa": 24.7, "gap_slope_with_log_volume_eV": -3.02, "least_direct_gap_slope_with_log_volume_eV": -3.2, "hydrostatic_bulk_modulus_GPa": 122}, "ground_state": {"method": "r²SCAN", "program": "dft", "energy_above_hull_meV_per_atom": 2, "band_gap_eV": 3.02, "magnetic_order": "none"}, "notes_on_the_results": {"notes": ["With 2% less and more volume (steps of 0.02 in ln V), and the shape and atoms relaxed, the pressure changes by +2.56 and −2.34 GPa, which is a bulk modulus of 122 GPa. Each 1% of volume changes a by 0.28% and c by 0.44%.", "The r²SCAN gap changes by +61 meV when squeezed and by −60 meV when stretched, so dE/d ln V is −3.02 eV and dE/dP is 24.7 meV per GPa.", "The least direct gap changes by +65 meV when squeezed and by −63 meV when stretched, so its dE/d ln V is −3.20 eV and its dE/dP is 26.2 meV per GPa."]}, "run_times": {"this_property": ["r²SCAN relaxation in a fixed cell, 5 runs (14 atoms, 196 k-points): from 10 s (4 steps) to 13 s (3 steps) on 16 vCPUs (AMD EPYC), summing to 59 s.", "r²SCAN single point with band energies, 3 runs (14 atoms, 50 k-points, bands at 26 k-points): 11 s each on 4 vCPUs (AMD EPYC), summing to 33 s.", "Together these used 18 vCPU-minutes."]}}